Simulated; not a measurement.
{"formula": "In2VF4", "space_group": "Pbam", "property": "relaxed structure and formation energy", "method": {"name": "r²SCAN+U (U = 1 eV on V)", "program": "dft", "known_error": "On oxides and halides with a U in our tests, it missed measured formation enthalpies by 0.03 eV per atom and volumes by 1% on average. Its competing phases and elements may have used any of our builds. Put on one zero, their energies agreed within 0.13 meV per atom in nine of ten, but about one magnetic run in fifty ended in another state."}, "notes": ["A learned potential took the relaxation's first steps, and DFT finished it. No distortion of lower symmetry was looked for, except any that an order of spins or orbitals brings, so the crystal may be unstable against one.", "The hull is built from a list of measured and predicted phases of these elements, in the same method. Most of those were relaxed by a learned potential and then loosely by DFT, which in a few left the potential's cell as it was.", "The energies of the metals with a U, and of O₂, F₂ and Cl₂, each have a shift that is fitted to measured formation enthalpies.", "In our tests on fluorides of Cr and Co, the method favoured the metal's higher valence by about 0.2 eV per metal atom, which bears on the energy above the hull.", "A label such as F1 counts that element's sites, in the structure's order.", "The formation energy is relative to tetragonal In, V's fitted energy and F₂'s fitted energy.", "Our list of phases has no other structure of this formula, so none was compared.", "r²SCAN+U can choose the wrong magnetic order, or give one to a crystal that really has none."], "caution": "Some of these results are doubtful; see the notes after them.", "values": {"formation_energy_eV_per_atom": -2.284, "energy_above_hull_meV_per_atom": 83, "band_gap_eV": 0.0, "states_at_fermi_level_per_eV_per_atom": 0.02, "unenhanced_sommerfeld_coefficient_mJ_per_K2_per_mol_of_atoms": 0.05, "density_g_per_cm3": 4.68, "volume_Å3_per_atom": 18.07, "magnetic_order": "antiferromagnetic", "kind_of_order_is_decided_in_this_method": true, "net_moment_μB_per_formula_unit": 0.0, "dimensions_of_bonding": 3, "is_polar": false, "nearest_neighbours_Å": {"V–F": 2.07, "In–F": 2.42}, "neighbours": {"In": "4 F (2 at 2.42, 1 at 2.44 and 1 at 2.89 Å) [InF₄, all to one side, with angles of 65, 84, 86 and 140°; 2 more F at 3.32 Å]", "V": "6 F (2 at 2.07 and 4 at 2.11 Å) [VF₆ octahedron, angles 80 to 100°]", "F1": "2 V at 2.11 Å (100° apart) and 2 In at 2.44 and 2.89 Å", "F2": "1 V at 2.07 Å and 2 In at 2.42 Å"}, "shortest_distances_of_other_pairs_Å": {"In–In": 3.23, "V–V": 3.23, "In–V": 3.73}, "lowest_mixture_of_other_formulas": [{"formula": "InVF4", "space_group": "C2/c", "share_of_atoms": 0.857, "formation_energy_eV_per_atom": -2.761, "structure_is_from": "Alexandria"}, {"formula": "In", "share_of_atoms": 0.143}], "energy_above_that_mixture_meV_per_atom": 83}, "structure": {"cell": {"a": 8.475, "b": 9.231, "c": 3.233}, "sites": [["In", "4g", 0.1415, 0.3449, 0], ["V", "2b", 0, 0, 0.5], ["F", "4g", 0.1333, 0.0802, 0], ["F", "4h", 0.1479, 0.8218, 0.5]], "relaxed_in": "r²SCAN+U (U = 1 eV on V)", "before_relaxation": {"source": "a calculated one from the Alexandria database", "space_group": "Pbam", "cell": {"a": 8.486, "b": 9.475, "c": 3.374}, "sites": [["In", "4g", 0.1382, 0.3427, 0], ["V", "2b", 0, 0, 0.5], ["F", "4g", 0.1295, 0.0817, 0], ["F", "4h", 0.153, 0.8238, 0.5]]}}, "notes_on_the_results": {"notes": ["The states at the Fermi level are averaged over about 0.1 eV. Its bands overlap so little that this average may be what gives it most of them, so they and the Sommerfeld coefficient are only rough.", "In a separate calculation of its elastic constants at 0 K, a strain lowered the structure's energy, so it came out mechanically unstable. These values are for it undistorted.", "Through its 4 F, In shares edges with 2 V, and corners with 4 In (In–F–In 84 to 137°) and 2 V. Through its 6 F, V shares edges with 4 In and 2 V, and corners with 4 In.", "Occupations of the d shells' natural orbitals, out of 1 for each spin, with U = 1 eV on V: V, majority 0.99 × 2, 0.97, 0.12, 0.11 and minority 0.10, 0.09, 0.04, 0.03 × 2.", "The electrons with a U may settle in several states, and this is the lowest that a search found in this cell.", "Any gap is under 0.05 eV, as the valence and conduction bands touch or nearly do.", "The crystal comes out as a metal with its U, which suits insulators: a U favours moments, and an order of charges or orbitals that would open a gap can be missed."]}, "run_times": {"relaxation_and_ground_state": ["The learned potential PET-OMat, first guess at the structure, which DFT may not use (14 atoms): 8 s on 4 vCPUs (Intel Xeon).", "r²SCAN+U single point, 10 runs: from 11 s (14 atoms, 84 k-points, light settings) to 33 s (14 atoms, 108 k-points, spin-polarised, light settings) on 4 vCPUs (AMD EPYC), summing to 3.2 min.", "r²SCAN+U single point, 6 runs (spin-polarised, light settings): from 10 s (14 atoms, 84 k-points) to 30 s (56 atoms, 24 k-points) on 16 vCPUs (AMD EPYC), summing to 1.7 min.", "r²SCAN+U search for the lowest filling of the orbitals, 2 runs (spin-polarised, light settings): 16 s (14 atoms, 12 k-points) and 33 s (28 atoms, 8 k-points) on 4 vCPUs (AMD EPYC).", "r²SCAN+U relaxation, 6 runs (spin-polarised): from 24 s (14 atoms, 84 k-points, 9 steps) to 2.4 min (28 atoms, 200 k-points, 8 steps) on 16 vCPUs (AMD EPYC), summing to 5.5 min.", "r²SCAN+U single point with band energies, 3 runs (28 atoms, 200 k-points, spin-polarised): from 34 s (bands at 14 k-points) to 77 s (bands at 115 k-points) on 16 vCPUs (AMD EPYC), summing to 2.5 min.", "Together these used 2.9 vCPU-hours."]}}